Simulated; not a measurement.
{"formula": "MnCr2Se3S", "space_group": "Cm", "property": "relaxed structure and formation energy", "method": {"name": "r²SCAN", "program": "dft", "known_error": "On compounds other than oxides and halides in our tests, it missed measured formation enthalpies by 0.06 eV per atom and volumes by 1.6% on average. Its competing phases and elements may have used any of our builds. Put on one zero, their energies agreed within 0.13 meV per atom in nine of ten, but about one magnetic run in fifty ended in another state."}, "notes": ["A learned potential took the relaxation's first steps, and DFT finished it. No distortion of lower symmetry was looked for, except any that an order of spins or orbitals brings, so the crystal may be unstable against one.", "The hull is built from a list of measured and predicted phases of these elements, in the same method. Most of those were relaxed by a learned potential and then loosely by DFT, which in a few left the potential's cell as it was.", "In our tests the cohesive energies of 22 transition metals missed by 0.4 eV per atom on average, and a compound carries its elements' errors in proportion.", "A label such as Cr1 counts that element's sites, in the structure's order.", "Our list of phases has no other structure of this formula, so none was compared.", "The relaxed crystal is itself among the listed phases, one from the Materials Project.", "Its gap is called direct or indirect in the zone of the magnetic cell, which is twice as large as the crystal's primitive cell and folds its bands.", "r²SCAN can choose the wrong magnetic order, or give one to a crystal that really has none."], "caution": "Some of these results are doubtful; see the notes after them.", "structure": {"cell": {"a": 13.469, "b": 3.651, "c": 6.307, "beta": 116.4}, "sites": [["Mn", "2a", 0, 0, 0], ["Cr", "2a", 0.2494, 0, 0.2541], ["Cr", "2a", 0.735, 0, 0.7711], ["Se", "2a", 0.3581, 0, 0.7086], ["Se", "2a", 0.6286, 0, 0.3158], ["Se", "2a", 0.865, 0, 0.2079], ["S", "2a", 0.1357, 0, 0.8337]], "relaxed_in": "r²SCAN", "before_relaxation": {"source": "a calculated one from the Materials Project", "space_group": "Cm", "cell": {"a": 13.444, "b": 3.682, "c": 6.332, "beta": 116.44}, "sites": [["Mn", "2a", 0, 0, 0], ["Cr", "2a", 0.2525, 0, 0.2531], ["Cr", "2a", 0.7388, 0, 0.7752], ["Se", "2a", 0.361, 0, 0.708], ["Se", "2a", 0.629, 0, 0.3148], ["Se", "2a", 0.8698, 0, 0.2144], ["S", "2a", 0.1368, 0, 0.8328]]}}, "values": {"formation_energy_eV_per_atom": -0.922, "energy_above_hull_meV_per_atom": 30, "cohesive_energy_eV_per_atom": 3.89, "band_gap_eV": 0.85, "gap_is_direct": false, "least_direct_gap_eV": 0.95, "density_g_per_cm3": 5.12, "volume_Å3_per_atom": 19.84, "magnetic_order": "antiferromagnetic", "kind_of_order_is_decided_in_this_method": true, "net_moment_μB_per_formula_unit": 0.0, "dimensions_of_bonding": 3, "is_polar": true, "nearest_neighbours_Å": {"Cr–S": 2.4, "Mn–S": 2.48, "Cr–Se": 2.5}, "neighbours": {"Mn": "1 S at 2.48 Å, 5 Se (1 at 2.67 and 4 at 2.69 Å) and 1 Cr at 3.01 Å [MnSSe₅ octahedron, angles 84 to 98°]", "Cr1": "1 S at 2.40 Å, 5 Se (2 at 2.50, 1 at 2.57 and 2 at 2.59 Å) and 1 Mn at 3.01 Å [CrSSe₅ octahedron, angles 85 to 94°]", "Cr2": "2 S at 2.40 Å and 4 Se (1 at 2.52, 1 at 2.58 and 2 at 2.61 Å) [CrS₂Se₄ octahedron, angles 85 to 99°]", "Se1 and Se2": "3 Cr at 2.57 to 2.61 Å and 2 Mn at 2.69 Å", "Se3": "3 Cr (2 at 2.50 and 1 at 2.52 Å) and 1 Mn at 2.67 Å", "S": "3 Cr at 2.40 Å and 1 Mn at 2.48 Å"}, "shortest_distances_of_other_pairs_Å": {"Cr–Cr": 3.48, "Mn–Mn": 3.65}, "lowest_mixture_of_other_formulas": [{"formula": "MnCr2Se4", "space_group": "Fd-3m", "share_of_atoms": 0.75, "formation_energy_eV_per_atom": -0.9, "structure_is_by_analogy": true}, {"formula": "MnCr2S4", "space_group": "Fd-3m", "share_of_atoms": 0.25, "formation_energy_eV_per_atom": -1.108, "structure_is_from": "the Materials Project"}], "energy_above_that_mixture_meV_per_atom": 30}, "notes_on_the_results": {"notes": ["Through its 5 Se and 1 S, Mn shares faces with 2 Cr, edges with 2 Mn, and corners with 12 Cr. Through its 5 Se and 1 S, Cr1 shares a face with 1 Mn, edges with 6 Cr, and corners with 6 Mn. Through its 4 Se and 2 S, Cr2 shares a face with 1 Mn, edges with 6 Cr, and corners with 6 Mn.", "The formation energy is relative to antiferromagnetic δ-Mn (lower in r²SCAN than its usual form), antiferromagnetic bcc Cr, trigonal Se and orthorhombic S₈.", "Without a U, the gap in r²SCAN of a compound with moments on an open d shell can be several times too narrow."]}, "run_times": {"relaxation_and_ground_state": ["r²SCAN single point, 19 runs (spin-polarised): from 21 s (7 atoms, 64 k-points) to 59 s (7 atoms, 288 k-points) on 4 vCPUs, summing to 9.7 min.", "r²SCAN single point, 11 runs (spin-polarised): from 11 s (14 atoms, 64 k-points, light settings) to 22 s (14 atoms, 180 k-points) on 16 vCPUs (AMD EPYC), summing to 2.9 min.", "r²SCAN relaxation, 3 runs (spin-polarised): from 17 s (7 atoms, 135 k-points, 6 steps) to 33 s (14 atoms, 100 k-points, 7 steps) on 16 vCPUs (AMD EPYC), summing to 73 s.", "r²SCAN single point with band energies, 3 runs (14 atoms, 180 k-points, spin-polarised): from 30 s (bands at 23 k-points) to 63 s (bands at 155 k-points) on 16 vCPUs (AMD EPYC), summing to 2.1 min.", "Together these used 2.3 vCPU-hours."]}}